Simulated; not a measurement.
{"material": "amorphous Zn₆₅In₁₄Ge₁₃Si₈ oxide", "nominal_atomic_percent": {"Ge": 5.7, "In": 6.14, "O": 56.14, "Si": 3.51, "Zn": 28.51}, "how_its_cells_were_made": "The learned potential PET-MAD-S 1.6 cooled 6 melts of about 99 atoms (starting temperature 2500 to 2800 K) at 55 to 61 K/ps, with its pressure corrected to DFT's, to 45% of their starting temperature, and then to 300 K in a few ps. VASP, in r²SCAN+rVV10 without spin, then relaxed each glass's atoms and volume at 0 K. Springs kept the hot anions from pairing. So fast a quench leaves more disorder than a real glass has, and the composition may really crystallise or unmix.", "cell": "Number 4 of 6. One cell's values scatter about the glass's.", "atoms_in_the_cell": {"Ge": 5, "In": 6, "O": 55, "Si": 4, "Zn": 28}, "structure": {"method": "A learned potential's quench, last relaxed in r²SCAN+rVV10 by our DFT code.", "cubic_cell_side_angstrom": 10.599, "positions_angstrom": {"Ge": [[1.06, 1.27, 7.23], [2.7, 5.98, 0.85], [8.34, 10.33, 4.28], [3.14, 1.81, 4.88], [8.02, 4.67, 5.04]], "In": [[9.83, 5.95, 0.04], [4.96, 7.04, 8.39], [0.84, 0.56, 2.58], [3.75, 1.55, 1.91], [6.75, 4.15, 8.19], [8.4, 1.17, 7.57]], "O": [[3.58, 7.42, 1.43], [7.48, 6.23, 4.47], [5.14, 5.11, 2.23], [10.08, 3.81, 0.29], [3.8, 3.04, 6.21], [6.8, 3.52, 4.53], [3.51, 6.04, 9.65], [5.74, 2.07, 1.54], [4.26, 2.05, 9.43], [6.73, 7.48, 7.17], [4.84, 8.05, 4.12], [7.9, 5.73, 9.48], [7.78, 10.1, 0.56], [1.14, 8.22, 8.21], [8.68, 8.94, 3.16], [10.11, 2.41, 7.07], [8.1, 4.73, 6.8], [0.03, 10.43, 7.11], [8.05, 9.74, 8.12], [2.7, 4.17, 0.61], [6.43, 2.19, 7.37], [1.92, 1.4, 0.94], [5.65, 8.4, 9.73], [9.97, 6.39, 2.24], [9.96, 0.51, 3.98], [9.34, 8.01, 10.31], [4.61, 0.82, 5.31], [8.99, 1.57, 1.36], [2.25, 4.88, 7.32], [3.71, 5.54, 5.18], [0.0, 5.47, 8.67], [1.4, 2.28, 8.77], [10.1, 0.17, 10.0], [3.56, 2.9, 3.53], [1.48, 1.95, 5.57], [7.88, 1.68, 9.6], [1.25, 6.74, 0.15], [8.23, 1.15, 5.52], [4.67, 10.18, 1.88], [2.74, 0.52, 7.46], [9.33, 7.8, 6.92], [7.57, 9.18, 5.5], [2.69, 0.51, 3.61], [0.74, 9.18, 1.83], [6.96, 7.1, 1.45], [8.07, 4.06, 1.89], [9.7, 4.29, 4.7], [3.8, 7.96, 6.98], [5.89, 4.09, 10.06], [10.59, 2.96, 2.69], [2.91, 9.64, 9.91], [1.99, 5.74, 2.65], [4.92, 5.05, 7.5], [1.4, 7.96, 4.8], [6.76, 0.32, 3.65]], "Si": [[7.91, 8.6, 6.98], [9.37, 3.14, 1.6], [3.63, 4.64, 6.53], [8.73, 0.71, 10.59]], "Zn": [[1.76, 6.42, 8.57], [0.55, 3.9, 7.8], [9.43, 8.97, 1.4], [4.75, 9.98, 3.91], [0.27, 4.86, 3.18], [6.26, 3.6, 2.67], [6.2, 7.47, 5.28], [5.24, 7.05, 2.44], [9.97, 2.29, 4.95], [2.8, 9.24, 7.93], [0.94, 7.55, 3.0], [8.27, 7.03, 2.92], [9.01, 6.13, 7.83], [6.37, 1.77, 5.27], [3.19, 7.46, 5.2], [3.96, 4.06, 9.71], [0.49, 8.59, 6.31], [1.22, 3.03, 0.08], [4.49, 1.63, 7.49], [4.37, 8.95, 0.43], [10.1, 9.19, 8.82], [3.6, 4.82, 3.38], [1.54, 8.67, 0.16], [2.65, 0.93, 9.65], [6.52, 0.22, 1.79], [6.8, 5.33, 0.63], [6.05, 2.13, 10.22], [7.39, 8.12, 10.33]]}}, "density": {"method": "The volume that VASP's r²SCAN+rVV10 gave after the learned potential's quench.", "known_error": "It was 4% from the measured density (root mean square) in 45 oxide glasses and dense films.", "g_per_cm3": 5.4}, "thermal_conductivity": {"method": "Calculated by the harmonic theory of Allen and Feldman, in r²SCAN+rVV10 without spin, by our plane-wave PAW DFT code. That relaxed the cell's atoms again at its volume, to 0.003 eV/Å, and found its force constants by perturbation theory, at 500 eV and Γ. They were interpolated to 4×4×4 wavevectors, with the long-ranged forces of the Born charges. A mode's diffusivity sums its couplings to the others by the heat flux, and we gave that sum's delta function a Gaussian's standard deviation of 1.1 meV, which is four spacings of the lower half of the modes. The modes have Bose–Einstein statistics, and the structure is frozen at every temperature. Anharmonicity, the long free paths of sound waves, any electrons' heat and a film's interfaces are left out.", "known_error": "It usually reads low, and it failed its check on films. For about 55 bulk oxide glasses at room temperature, it gave a median 0.8 of the measured value, and 0.65 to 1.1 for eight in ten. About a quarter of those were measured as diffusivities, which we multiplied by our own heat capacities. For 19 oxide and nitride films the median was 0.8 too, but that range was 0.5 to 1.6, and it predicted the changes between one laboratory's films no better than assuming none. In–Zn and In–Ga–Zn oxides read 0.45 to 0.75, and no oxide of Hf or Zr could be checked. Other temperatures are nearly unchecked, and the cold values can be much lower still, as Si₃N₄'s was at 100 K.", "at_300_k_w_per_m_k": 0.757, "along_x_y_and_z_at_300_k_w_per_m_k": [0.758, 0.729, 0.786], "by_temperature_w_per_m_k": {"100 K": 0.457, "150 K": 0.583, "200 K": 0.665, "250 K": 0.72, "300 K": 0.757, "400 K": 0.803, "500 K": 0.828, "600 K": 0.842}}, "dielectric_response": {"method": "Perturbation theory in r²SCAN+rVV10 by our DFT code, on a shifted 2×2×2 mesh, with the ions' part from the harmonic modes at Γ. One soft mode can dominate that part in a cell.", "known_error": "These weren't themselves checked against measurements. In 356 oxide cells both constants were a median 2% above those of a method in VASP, whose static constant erred by about 25% against measured oxides. That one was 1.6 to 1.8 times too high for five of nine films with much La or Zr, and only 0.4 to 0.6 of the four highest measured constants, those of Nb₂O₅, SrTa₂O₆, LaLuO₃ and a bismuth borate.", "electronic_dielectric_constant": 3.84, "static_dielectric_constant": 14.4, "mean_born_charges_e": {"Ge": 3.59, "In": 3.21, "O": -1.99, "Si": 3.17, "Zn": 2.13}}, "run_times": ["r²SCAN+rVV10 relaxation, perturbation theory with a field and Allen–Feldman sums in our DFT code (98 atoms): 651 s on 16 vCPUs (AMD EPYC)."]}